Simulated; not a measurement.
{"formula": "Rb2Ca2Si3O9", "space_group": "Pc", "property": "effective masses", "method": {"name": "r²SCAN without spin–orbit coupling or phonons, as the bare bands' conductivity masses, averaged over each edge's carriers at 300 K", "program": "The DFT code and BoltzTraP2 26.3.1", "known_error": "We have no test on bands as narrow as its holes', whose masses depend strongly on the functional, and whose real carriers often hop as small polarons, while in our tests the electrons' masses of 12 semiconductors were 8% off HSE06's."}, "notes": ["A carrier's mass is the harmonic mean over directions.", "The distance to the next band is the least at one k-point, among the states within 0.1 eV of the edge.", "A density-of-states mass gives the effective density of states at 300 K, and can lie under the conductivity mass where a band isn't parabolic.", "Values are capped at 50 mₑ. A heavier mass is only rough, and the interpolation's noise can make it far too light.", "Coordinates of k are in the reciprocal axes of the conventional cell.", "The remaining notes are on the crystal's structure and ground state.", "The gap in r²SCAN is typically 20 to 30% too narrow, by our tests."], "structure": {"cell": {"a": 6.605, "b": 7.408, "c": 12.115, "beta": 119.18}, "sites": [["Rb", "2a", 0, 0.0904, 0], ["Rb", "2a", 0.3882, 0.1597, 0.374], ["Ca", "2a", 0.4342, 0.3338, 0.6873], ["Ca", "2a", 0.9028, 0.4349, 0.4184], ["Si", "2a", 0.4357, 0.3625, 0.9572], ["Si", "2a", 0.6758, 0.0848, 0.1804], ["Si", "2a", 0.9907, 0.2433, 0.7246], ["O", "2a", 0.0368, 0.3232, 0.6161], ["O", "2a", 0.2493, 0.2144, 0.8533], ["O", "2a", 0.3017, 0.4933, 0.0067], ["O", "2a", 0.4525, 0.042, 0.6368], ["O", "2a", 0.5515, 0.4653, 0.8849], ["O", "2a", 0.6315, 0.2338, 0.0686], ["O", "2a", 0.7667, 0.1794, 0.3153], ["O", "2a", 0.8277, 0.3532, 0.7642], ["O", "2a", 0.896, 0.0334, 0.6861]], "relaxed_in": "r²SCAN", "starting_structure": "a calculated one from the Materials Project"}, "values": {"electron_mass_mₑ": 0.51, "electron_masses_by_direction_mₑ": {"at 16° from the normal to the ab plane": 0.49, "along b": 0.5, "at 16° from a": 0.53}, "electron_density_of_states_mass_mₑ": 0.5, "effective_density_of_conduction_states_at_300_K_per_cm3": 8.9e+18, "conduction_bottom_at": "Γ", "distance_to_the_next_conduction_band_eV": 1.23, "hole_mass_mₑ": 32, "hole_masses_by_direction_mₑ": {"at 4° from a": 15, "at 4° from the normal to the ab plane": "over 50", "along b": "over 50"}, "hole_density_of_states_mass_mₑ": 22, "effective_density_of_valence_states_at_300_K_per_cm3": 2.6e+21, "valence_top_at": "zone-boundary point k = (0, 0.5, 0)", "distance_to_the_next_valence_band_eV": 0.0}, "ground_state": {"method": "r²SCAN", "program": "dft", "energy_above_hull_meV_per_atom": 0, "magnetic_order": "none"}, "notes_on_the_results": {"notes": ["Holes, whose edge lies at the zone-boundary point k = (0, 0.5, 0): 14.6 mₑ at 4° from a, 57 at 4° from the normal to the ab plane and 150 along b, with a harmonic mean of 32.2. Their density-of-states mass, with all bands and valleys, is 21.8 mₑ. At the edge's own wavevector, the next band lies 0.01 eV lower. Among the states within 0.1 eV of the edge, that vertical distance falls to zero."]}, "run_times": {"this_property": ["r²SCAN single point with band energies, 5 runs (32 atoms, 24 k-points): from 26 s (bands at 40 k-points) to 1.7 min (bands at 320 k-points) on 16 vCPUs (AMD EPYC), summing to 6.2 min.", "r²SCAN single point with band energies (32 atoms, 24 k-points, bands at 1 k-point): 40 s on 4 vCPUs (AMD EPYC).", "BoltzTraP2, band interpolation and Boltzmann transport (32 atoms, 11 bands, 306 irreducible k-points): 5 s on 4 vCPUs (AMD EPYC).", "Together these used 1.7 vCPU-hours."]}}